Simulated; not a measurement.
{"formula": "LiAlH4", "space_group": "I4_1/a", "property": "Bader charges", "method": {"name": "r²SCAN+rVV10, with Bader's analysis of the density", "program": "our DFT code", "known_error": "In our tests on over 100 crystals, our DFT code's and VASP's mean charges of an element differed by 0.01 e in the median, and by about 0.3 e at most, in perchlorates, where our DFT code's match a calculation with all the electrons."}, "notes": ["A Bader charge is not an oxidation state: in a salt it's usually smaller, and in an alloy it also counts how the atoms share the space.", "Our own script averages the atoms' charges, and gives any maximum of the density on a bond between two like atoms of a non-metal or metalloid to those atoms.", "The remaining notes are on the crystal's structure and ground state.", "The gap in r²SCAN+rVV10 is typically 20 to 30% too narrow, by our tests."], "structure": {"origin_choice": 2, "cell": {"a": 4.545, "c": 10.203}, "sites": [["Li", "4a", 0, 0.25, 0.125], ["Al", "4b", 0, 0.25, 0.625], ["H", "16f", 0.1745, 0.0036, 0.292]], "relaxed_in": "r²SCAN+rVV10", "starting_structure": "a calculated one from the Materials Project"}, "values": {"mean_charges_e": {"Li": 0.91, "Al": 2.32, "H": -0.81}, "mean_basin_volumes_Å3": {"Li": 3.7, "Al": 5.2, "H": 10.9}}, "ground_state": {"method": "r²SCAN+rVV10", "program": "our DFT code", "energy_above_hull_meV_per_atom": 35, "magnetic_order": "none"}, "notes_on_the_results": {"notes": ["The remaining notes are on the crystal's structure and ground state.", "The crystal's relaxation began in space group C2/c with 12 atoms in the primitive cell, and ended within 0.03 Å of the higher symmetry of space group I4_1/a.", "The crystal lies 35 meV per atom above another structure of this formula, one from our own calculations in space group P2_1/c."]}, "run_times": {"this_property": ["Our DFT code, r²SCAN+rVV10 single point with Bader charges (12 atoms, 360 k-points): 5 s on 16 vCPUs (AMD EPYC)."]}}